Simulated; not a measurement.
{"formula": "Si(PO4)(OH)", "space_group": "C2/c", "property": "relaxed structure and formation energy", "method": {"name": "r²SCAN", "program": "dft", "known_error": "On oxides and halides in our tests, it missed measured formation enthalpies by 0.07 eV per atom and volumes by 1% on average. Its competing phases and elements may have used any of our builds. Put on one zero, their energies agreed within 0.13 meV per atom in nine of ten, but about one magnetic run in fifty ended in another state."}, "notes": ["A learned potential took the relaxation's first steps, and DFT finished it. No distortion of lower symmetry was looked for, except any that an order of spins or orbitals brings, so the crystal may be unstable against one.", "The hull is built from a list of measured and predicted phases of these elements, in the same method. Most of those were relaxed by a learned potential and then loosely by DFT, which in a few left the potential's cell as it was.", "A label such as O1 counts that element's sites, in the structure's order.", "The gap in r²SCAN is typically 20 to 30% too narrow, by our tests."], "values": {"formation_energy_eV_per_atom": -2.327, "energy_above_hull_meV_per_atom": 16, "cohesive_energy_eV_per_atom": 5.4, "band_gap_eV": 6.72, "gap_is_direct": false, "least_direct_gap_eV": 6.82, "density_g_per_cm3": 3.3, "volume_Å3_per_atom": 8.82, "magnetic_order": "none", "dimensions_of_bonding": 3, "is_polar": false, "nearest_neighbours_Å": {"H–O": 0.97, "P–O": 1.52, "Si–O": 1.73}, "neighbours": {"H": "1 O at 0.97 Å, facing 2 O at 2.21 Å (O–H···O 147°)", "Si": "6 O (2 at 1.73, 2 at 1.77 and 2 at 1.82 Å) [SiO₆ octahedron]", "P": "4 O (2 at 1.52 and 2 at 1.53 Å)", "O1": "1 H at 0.97 Å and 2 Si at 1.82 Å (Si–O–Si 143°)", "O2": "1 P at 1.52 Å and 1 Si at 1.77 Å (P–O–Si 140°)", "O3": "1 P at 1.53 Å and 1 Si at 1.73 Å (P–O–Si 142°)"}, "shortest_distances_of_other_pairs_Å": {"Si–Si": 3.45}, "lowest_mixture_of_other_formulas": [{"formula": "Si5O(PO4)6", "space_group": "R-3", "share_of_atoms": 0.562, "formation_energy_eV_per_atom": -2.603, "structure_is_from": "the Materials Project"}, {"formula": "(H3PO4)2·H2O", "space_group": "P2_1/c", "share_of_atoms": 0.297, "formation_energy_eV_per_atom": -1.527, "structure_is_from": "the Materials Project"}, {"formula": "SiO2", "space_group": "P3_221", "share_of_atoms": 0.141, "formation_energy_eV_per_atom": -3.021, "structure_is_from": "the Materials Project"}], "energy_above_that_mixture_meV_per_atom": 16}, "structure": {"cell": {"a": 6.854, "b": 6.91, "c": 6.86, "beta": 119.65}, "sites": [["H", "4e", 0, 0.5248, 0.25], ["Si", "4c", 0.25, 0.25, 0], ["P", "4e", 0, 0.12, 0.25], ["O", "4e", 0, 0.6655, 0.25], ["O", "8f", 0.1022, 0.2566, 0.1504], ["O", "8f", 0.1793, 0.0089, 0.9317]], "relaxed_in": "r²SCAN", "before_relaxation": {"source": "a calculated one from the Materials Project", "space_group": "P2_1/c", "cell": {"a": 6.92, "b": 7.001, "c": 6.955, "beta": 120}, "sites": [["H", "4e", 0.2158, 0.0257, 0.2324], ["Si", "4e", 0.2506, 0.2499, 0.4999], ["P", "4e", 0.2505, 0.6174, 0.2497], ["O", "4e", 0.0504, 0.745, 0.6493], ["O", "4e", 0.2464, 0.0105, 0.9281], ["O", "4e", 0.2467, 0.1641, 0.2481], ["O", "4e", 0.2505, 0.0109, 0.5695], ["O", "4e", 0.453, 0.7482, 0.8521]]}}, "notes_on_the_results": {"notes": ["The crystal's relaxation began in space group P2_1/c with 32 atoms in the primitive cell, and ended within 0.03 Å of the higher symmetry of space group C2/c.", "Through its 6 O, Si shares corners with 2 Si (Si–O–Si 143°) and 4 P. Through its 4 O, P shares corners with 4 Si.", "The formation energy is relative to H₂ molecules, diamond Si, black P (measured enthalpies usually start from red P or else from white P, which lies higher) and O₂ molecules.", "Another structure of this formula, one from the Materials Project in space group P2_1/c, is level with the crystal, and has nearly the same volume.", "No moments survive from a start with parallel spins.", "The band gap is indirect, from the zone-boundary point k = (0.5, 0.5, −0.5) to Γ. The least direct gap lies at Γ. Here k is in the reciprocal axes of the conventional cell."]}, "run_times": {"relaxation_and_ground_state": ["The learned potential PET-MAD, first guess at the structure, which DFT may not use (32 atoms): 22 s on 4 vCPUs (AMD EPYC).", "r²SCAN single point (32 atoms, 32 k-points, spin-polarised): 17 s on 16 vCPUs (AMD EPYC).", "r²SCAN single point, 2 runs (16 atoms): 16 s (64 k-points, spin-polarised) and 17 s (256 k-points) on 4 vCPUs (AMD EPYC).", "r²SCAN relaxation, 4 runs: from 5 s (16 atoms, 64 k-points, 2 steps) to 15 s (32 atoms, 128 k-points, 2 steps) on 16 vCPUs (AMD EPYC), summing to 46 s.", "r²SCAN single point with band energies (16 atoms, 64 k-points, bands at 106 k-points): 6 s on 16 vCPUs (AMD EPYC).", "r²SCAN single point with band energies (16 atoms, 64 k-points, bands at 13 k-points): 10 s on 4 vCPUs (AMD EPYC).", "Together these used 23 vCPU-minutes."]}}